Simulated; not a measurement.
{"formula": "FeNi3", "space_group": "Pm-3m", "property": "relaxed structure and ground state", "method": {"name": "r²SCAN0", "program": "dft", "in_general": "The crystal is relaxed with density functional theory in a plane-wave PAW code, using r²SCAN0, a hybrid of r²SCAN with a quarter of exact exchange, with spin. DFT starts from a learned potential's guess (PET-MAD or PET-OMat) where that lies near the starting structure, and from the starting structure too where the guess goes far. A few collinear magnetic orders are tried wherever a moment survives, and the relaxation keeps the starting symmetry unless such an order lowers it. All this is at 0 K, for perfectly ordered crystals, without zero-point energy, spin–orbit coupling, a Hubbard U or long-range dispersion forces. Here r²SCAN relaxes each crystal first and searches its magnetic orders. r²SCAN0 then relaxes it again on a coarser k-mesh, and its energy is corrected to the usual mesh by the change that r²SCAN shows between the two. In HSE06, where we tested it, that leaves an error of about 2 meV per atom in an insulator, and up to 20 in a metal. Where both functionals give a crystal no moments and a gap of over 0.15 eV, and r²SCAN shows that the coarser mesh displaces its structure, that is corrected in the same way.", "caveats": ["Elemental Ni's magnetic order and energy are in doubt, since its d orbitals have several states. In our tests in HSE06, a ferromagnet of lower symmetry lay 0.05 eV per atom below the cubic one that was compared.", "In a magnetic alloy or element, r²SCAN0 has several states of the d orbitals, and one of lower symmetry may lie below this one. In our tests in HSE06 one did in four of eight such metals, by 0.04 to 0.21 eV per atom. Opposed spins can themselves lower the symmetry and reach such a state, so the difference between the two orders may be off by as much."]}, "notes": ["In a magnetic alloy or element, r²SCAN0 has several states of the d orbitals, and one of lower symmetry may lie below this one. In our tests in HSE06 one did in four of eight such metals, by 0.04 to 0.21 eV per atom. Opposed spins can themselves lower the symmetry and reach such a state, so the difference between the two orders may be off by as much.", "r²SCAN0 began from r²SCAN's result, and ran on a coarser k-mesh. Its energy is corrected to the usual mesh by the change that r²SCAN shows between the two, which in a metal leaves it uncertain by 5 to 20 meV per atom.", "Elemental Ni's magnetic order and energy are in doubt, since its d orbitals have several states. In our tests in HSE06, a ferromagnet of lower symmetry lay 0.05 eV per atom below the cubic one that was compared."], "values": {"volume_Å3_per_atom": 11.12, "density_g_per_cm3": 8.66, "formation_energy_eV_per_atom": -0.236, "band_gap_eV": 0.0, "magnetic_order": "ferromagnetic", "net_spin_moment_μB_per_formula_unit": 6.09, "largest_atomic_spin_moment_μB": 3.63}, "structure": {"cell": {"a": 3.544}, "sites": [["Fe", "1a", 0, 0, 0], ["Ni", "3c", 0, 0.5, 0.5]], "relaxed_in": "r²SCAN0", "starting_structure": "a measured one from the Crystallography Open Database", "before_relaxation": {"space_group": "Pm-3m", "cell": {"a": 3.545}, "sites": [["Fe", "1a", 0, 0, 0], ["Ni", "3c", 0, 0.5, 0.5]]}}, "measured": ["Measured at an unlisted temperature: a = 3.545 Å (Ahmed and Bevan, Mineralogical Magazine, 1981; COD 9013941). The relaxed volume is 0.1% smaller."], "notes_on_the_results": {"notes": ["Relaxed FeNi₃: space group Pm-3m, 4 atoms in the primitive cell, 11.12 Å³ per atom, 8.66 g/cm³", "Neighbours: Fe has 12 Ni at 2.51 Å [cuboctahedron]. Ni has 4 Fe at 2.51 Å and 8 Ni at 2.51 Å [cuboctahedron]. The shortest Fe–Fe distance is 3.54 Å.", "Formation energy: −0.236 eV per atom, from ferromagnetic bcc Fe (space group Im-3m) and fcc Ni (space group Fm-3m, antiferromagnetic in the lowest state that our search found in r²SCAN0, unlike the real metal).", "Magnetism: ferromagnetic, with a net moment of 6.09 μB per formula unit (μ₀M = 1.595 T). The moments within atomic spheres, whose radii are about 0.4 of each atom's shortest bond and so grow with it, are Fe 3.63, Ni 1.03 μB. r²SCAN searched the magnetic orders from seven collinear starts, and its best with opposed spins was then relaxed in r²SCAN0 too. In r²SCAN0 that lies 253 meV per Fe or Ni atom above parallel spins, give or take 20 on these k-meshes. In r²SCAN itself, the best order with opposed spins lies 111 meV per Fe or Ni atom above parallel spins.", "r²SCAN had relaxed the crystal to 10.85 Å³ per atom.", "Band gap (r²SCAN0): none, so it is a metal."]}, "run_times": {"this_calculation": ["r²SCAN single point, 15 runs: from 4 s (4 atoms, 256 k-points, spin-polarised) to 91 s (8 atoms, 968 k-points, spin-polarised) on 4 vCPUs, summing to 6.2 min.", "r²SCAN relaxation (4 atoms, 864 k-points, spin-polarised, 4 steps): 40 s on 4 vCPUs (Intel Xeon).", "r²SCAN relaxation, 3 runs (spin-polarised): from 34 s to 50 s (both of those: 8 atoms, 432 k-points, 5 steps) on 16 vCPUs (Intel Xeon), summing to 2.0 min.", "r²SCAN0 single point, 2 runs (4 atoms, 864 k-points, spin-polarised): 99 s to 3.0 min each on 16 vCPUs.", "r²SCAN0 single point, 2 runs (8 atoms, 432 k-points, spin-polarised): 7.9 to 14 min each on 32 vCPUs.", "r²SCAN0 relaxation (4 atoms, 864 k-points, spin-polarised, 5 steps): 11 min on 16 vCPUs (Intel Xeon).", "r²SCAN0 relaxation (8 atoms, 432 k-points, spin-polarised, 7 steps): 17 min on 32 vCPUs (AMD EPYC).", "Together these used 26 vCPU-hours."]}}